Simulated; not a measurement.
{"formula": "BiMgTi(PO4)3", "space_group": "R3c", "property": "elastic stiffness", "method": {"name": "r²SCAN, from the stresses under strains of about 1% with the atoms relaxed, at 0 K", "program": "dft", "known_error": "In our tests of r²SCAN on semiconductors and insulators without moments, the bulk modulus was typically 6% from the measured one (167 crystals), and the shear modulus 4%, mostly too high (57)."}, "notes": ["The constants are the independent ones, in Voigt's notation, with x along a and y in the plane of a and b.", "The first three moduli are a polycrystal's, as Hill's means of Reuss's and Voigt's bounds, and they give the sound speeds and the Debye temperature. The hydrostatic bulk modulus is a single crystal's, in the limit of zero pressure. The minimum conductivity is Cahill's estimate of what vibrations alone would carry in the same solid fully disordered, at high temperature, and isn't the crystal's.", "An elastically stable crystal can still have unstable vibrations.", "The values leave out spin–orbit coupling."], "structure": {"cell": {"a": 8.891, "c": 19.539}, "sites": [["Bi", "6a", 0, 0, -0.0018], ["Mg", "6a", 0, 0, 0.1604], ["Ti", "6a", 0, 0, 0.3161], ["P", "18b", 0.0063, 0.3226, 0.4192], ["O", "18b", 0.0075, 0.1907, 0.3649], ["O", "18b", 0.014, 0.2621, 0.4901], ["O", "18b", 0.1625, 0.4919, 0.7509], ["O", "18b", 0.1661, 0.0033, 0.7387]], "relaxed_in": "r²SCAN", "starting_structure": "a calculated one from the Materials Project"}, "values": {"bulk_modulus_GPa": 108, "shear_modulus_GPa": 60.6, "young_modulus_GPa": 153, "poisson_ratio": 0.26, "elastically_stable": true, "elastic_constants_GPa": {"C11": 237, "C12": 109, "C13": 49.4, "C33": 139, "C44": 54.9, "C14": 4.3}, "density_g_per_cm3": 4.22, "hydrostatic_bulk_modulus_GPa": 101, "bulk_modulus_bounds_GPa": [101, 114], "shear_modulus_bounds_GPa": [59.5, 61.7], "universal_anisotropy_index": 0.32, "bulk_over_shear_modulus": 1.78, "young_moduli_along_x_y_z_GPa": [181, 181, 125], "linear_compressibilities_along_x_y_z_per_TPa": [2.07, 2.07, 5.74], "longitudinal_sound_speed_km_per_s": 6.69, "transverse_sound_speed_km_per_s": 3.79, "mean_sound_speed_km_per_s": 4.22, "debye_temperature_K": 542, "minimum_lattice_thermal_conductivity_W_per_m_K": 1.5}, "ground_state": {"method": "r²SCAN", "program": "dft", "energy_above_hull_meV_per_atom": 102, "magnetic_order": "none"}, "notes_on_the_results": {"notes": ["The remaining notes are on the crystal's structure and ground state.", "Without spin–orbit coupling, a wide gap in r²SCAN of an oxide of Bi is typically within about 10% of the measured edge of absorption."]}, "run_times": {"this_property": ["r²SCAN relaxation in a fixed cell for the elastic constants, 5 runs (36 atoms, 50 k-points): from 31 s (2 steps) to 2.0 min (6 steps) on 16 vCPUs (Intel Xeon), summing to 7.7 min."]}}